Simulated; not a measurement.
{"formula": "Zr3N4", "space_group": "Pnma", "property": "quasiparticle band gap", "method": {"name": "G₀W₀ from r²SCAN, without phonons or spin–orbit coupling, but for the values that name the coupling", "program": "dft", "known_error": "In our tests on nine chalcogenides, nitrides and silicides of early transition metals, G₀W₀ from r²SCAN missed the measured gap by 0.15 eV on average, and was usually too wide."}, "notes": ["For the gap with spin–orbit coupling, each band edge is moved as the coupling moves it in r²SCAN.", "The DFT code gives the quasiparticle levels, and our own scripts extrapolate them in plane waves and k-points and interpolate them onto a denser mesh of k-points.", "Coordinates of k are in the reciprocal axes of the conventional cell."], "values": {"band_gap_eV": 1.94, "gap_type": "indirect, but nearly direct", "valence_top_at": "Γ", "conduction_bottom_at": "near k = (0.17, 0, 0)", "least_direct_gap_eV": 1.96, "least_direct_gap_at": "Γ", "numerical_error_eV": 0.06, "quasiparticle_weight_at_valence_top": 0.76, "quasiparticle_weight_at_conduction_bottom": 0.79, "gap_between_the_same_states_in_r²SCAN_eV": 1.43, "gap_between_the_same_states_with_bare_exchange_eV": 8.3, "band_gap_with_spin_orbit_eV": 1.94, "least_direct_gap_with_spin_orbit_eV": 1.96}, "measured": ["Measured: band gap 1.8 eV (optical absorption).", "Measured on Zr3N4 (cubic Th3P4 type, I-43d): band gap 1.6 eV (direct; spectroscopy combined with theory, soft X-ray spectroscopy).", "Measured on Zr3N4 (cubic (c-Zr3N4), I-43d): band gap 1.6 eV."], "structure": {"cell": {"a": 9.797, "b": 3.282, "c": 10.817}, "sites": [["Zr", "4c", 0.0691, 0.25, 0.1249], ["Zr", "4c", 0.1069, 0.25, 0.5935], ["Zr", "4c", 0.2308, 0.25, 0.8529], ["N", "4c", 0.006, 0.25, 0.7745], ["N", "4c", 0.2624, 0.25, 0.2151], ["N", "4c", 0.3567, 0.25, 0.4819], ["N", "4c", 0.397, 0.25, 0.9723]], "relaxed_in": "r²SCAN", "starting_structure": "a calculated one from the Materials Project"}, "ground_state": {"method": "r²SCAN", "program": "dft", "energy_above_hull_meV_per_atom": 0, "band_gap_eV": 1.42, "magnetic_order": "none"}, "notes_on_the_results": {"notes": ["At their nearest, the two edges' k-points lie 0.11 Å⁻¹ apart.", "Other k-points, in another valley or along a flat band, lie so near an edge in energy that whether the gap is direct is too close to tell. Taken at face value, the conduction band is 0.03 eV higher at the zone-boundary point k = (0.5, 0, 0.5) than at a point near k = (0.17, 0, 0).", "On 24 k-points, with the screening and the empty bands cut off at 100 eV, G₀W₀'s gap is an unconverged 1.68 eV. Extrapolating the mesh, from 10 and 24 points, changes that by 0.00 eV. Extrapolating the basis, by runs with harder PAW files and cutoffs of up to 260 eV on a coarser mesh, and by a remainder that is fitted to higher cutoffs in small cells, changes it by +0.26 eV. An edge lies between the mesh's points, where the correction is interpolated. The numerical error is about ±0.06 eV, mostly from the basis.", "Spin–orbit coupling changes r²SCAN's gap by under 0.02 eV."]}, "run_times": {"this_property": ["G₀W₀@r²SCAN quasiparticle energies with their ground state, 3 runs (28 atoms): from 21 s (3 k-points, 902 bands, 100 eV screening cutoff) to 72 s (3 k-points, 962 bands, 105 eV screening cutoff) on 4 vCPUs (AMD EPYC), summing to 2.7 min.", "G₀W₀@r²SCAN quasiparticle energies with their ground state, 2 runs (28 atoms): 27 s (3 k-points, 1,786 bands, 165 eV screening cutoff) and 73 s (24 k-points, 902 bands, 100 eV screening cutoff) on 16 vCPUs (AMD EPYC).", "G₀W₀@r²SCAN quasiparticle energies with their ground state (28 atoms, 3 k-points, 3,423 bands, 260 eV screening cutoff): 92 s on 60 vCPUs (Intel Xeon).", "r²SCAN single point with band energies, 2 runs (28 atoms, 32 k-points): 22 s (bands at 12 k-points) and 28 s (bands at 2 k-points) on 4 vCPUs (AMD EPYC).", "r²SCAN+SOC single point with band energies (28 atoms, 32 k-points, with a search for the band edges over many further k-points): 36 s on 16 vCPUs (AMD EPYC).", "Together these used 2.4 vCPU-hours."]}}